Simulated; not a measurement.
{"formula": "V3Ga", "space_group": "Pm-3n", "property": "electron–phonon coupling and superconductivity", "method": {"name": "An attempt at harmonic phonons and their coupling to the electrons by linear response in r²SCAN, without spin–orbit coupling", "program": "dft", "known_error": "In our tests, several metals that have been made had an imaginary phonon in PBEsol, and of the 48 that didn't, three had one in r²SCAN."}, "notes": ["The run wasn't on the structure given, but on the one to which it relaxes again in r²SCAN without moments.", "The remaining notes are on the crystal's structure and ground state.", "A real form can lie above another if it is made at high pressure or temperature. DFT can also misrank two forms, as r²SCAN puts rutile above anatase, and hcp Co above bcc.", "r²SCAN can give a metal moments that are too large, or that the real one lacks, and can choose the wrong order."], "caution": "The crystal's structure or ground state is in some doubt; see the notes after the results.", "values": {"electron_phonon_coupling_lambda": null, "superconducting_temperature_K": null}, "structure": {"cell": {"a": 4.815}, "sites": [["V", "6c", 0.25, 0, 0.5], ["Ga", "2a", 0, 0, 0]], "relaxed_in": "r²SCAN", "starting_structure": "a calculated one from the Materials Project"}, "measured": ["The measured electron–phonon coupling is 0.91, by McMillan's formula from the critical temperature, from the heat capacity (Knapp et al., Physical Review B, 1976).", "The measured superconducting critical temperature is 16.5 K (quoted by Levanyuk and Suris, Soviet Physics Uspekhi, 1967).", "The coupling isn't measured directly. It is fitted to a tunnelling spectrum, or worked out from the critical temperature with an assumed Coulomb repulsion."], "ground_state": {"method": "r²SCAN", "program": "dft", "energy_above_hull_meV_per_atom": 29, "magnetic_order": "antiferromagnetic"}, "notes_on_the_results": {"notes": ["No value is given. The ground state has moments, which a run in PBEsol didn't keep, and this calculation is of the crystal without them.", "In r²SCAN it has an imaginary harmonic phonon, of 7.2i meV at q = (0.5, 0.5, 0) in the reciprocal axes of the cell that is given. The crystal may distort, or be held by its atoms' own motion, or the functional may be wrong. In that phonon, V has 86% of the atoms' mean square displacement and Ga 14%. Of the mean square motion between V and its nearest neighbours (V), nearly all is along the bonds. There were 2 runs, in which the phonons' mesh, the k-points and the Fermi surface's mesh stood for supercells of the following widths. At 14, 29 and 86 Å, some phonons came out imaginary between the calculated wavevectors. At 16, 33 and 99 Å, a calculated phonon was imaginary, at 7.2i meV.", "The remaining notes are on the crystal's structure and ground state.", "The crystal lies 29 meV per atom above another structure of this formula, one from our own calculations in space group Fm-3m.", "In its magnetic order, a distortion strains the crystal by up to 0.8% and shifts atoms by up to 0.05 Å, which is averaged out in the structure that is given."]}, "run_times": {"this_property": ["r²SCAN single point, 2 runs (8 atoms): 4 s (5×5×5 k-mesh) and 7 s (864 k-points) on 4 vCPUs (Intel Xeon).", "r²SCAN relaxation (8 atoms, 500 k-points, 5 steps): 8 s on 4 vCPUs (Intel Xeon).", "r²SCAN DFPT electron–phonon coupling with its ground state, Boltzmann resistivity and Eliashberg equations, completed despite an imaginary phonon (8 atoms, 6×6×6 k-mesh, 3×3×3 q-mesh, 18×18×18 fine k- and q-mesh): 4.7 min on 16 vCPUs (AMD EPYC).", "r²SCAN DFPT electron–phonon coupling with its ground state, Boltzmann resistivity and Eliashberg equations, stopped early after an imaginary phonon (8 atoms, 256 k-points, 32-point q-mesh): 49 s on 60 vCPUs (AMD EPYC).", "Together these used 2.1 vCPU-hours."]}}